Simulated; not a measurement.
{"film": "amorphous In–Ga oxide (In:Ga = 1:1)", "defect": "one Cl in place of an O", "series": "Cl atoms in place of O in amorphous In–Ga oxide (In:Ga = 1:1), from site to site", "method": "Plane-wave PAW DFT in our DFT code, at the one k-point (¼, ¼, ¼) and at the film's own fixed lattice. r²SCAN found the structures, with the middle of a smooth cutoff at 330 eV in the searches and then at 540 eV. HSE06, DD-PBE0 and HISS are single points at those structures, at 510 eV. DD-PBE0 has 1/ε∞ = 0.275 of exact exchange, by the film's calculated ε∞, and HISS is a double range-separated hybrid. An even number of electrons was relaxed without spin, and then tested for a lower magnetic state in r²SCAN, but not in the hybrids. \"HSE06, relaxed\" is no single point, but has each structure converged again in HSE06. At each charge DFT relaxed starting structures about the site. Where a first round of those gave a form of the wanted sort, with an even number of electrons, a learned potential proposed more. The lowest form of that sort was taken, which needn't be the lowest in the cell. Where hops were searched, it then settled, step by step, into any lower minimum that it reaches with its charge kept, either over less than 0.2 eV or, if that minimum is no hop away, by a way no higher than its lowest hop. The film wasn't annealed about it. At +1 it's the ion Cl⁻ at the chosen O's site, or within 2.5 Å of it. At −1, r²SCAN searched for a form that traps two further electrons on metals, of which one lies within 4.2 Å of that site or of the ion. Where there is none, or the level (+1/−1) lies over the conduction edge, it's a shallow donor as far as this search shows, and any such trap is at most metastable. Its starts had the ion at or beside its site, so that form and level are for an ion that has had no time to diffuse away. Parting into a neutral vacancy and a distant ion is often lower, and is estimated apart, where both were calculated. That adds the vacancy's formation energy to that of the added ion that is its cell's lowest in r²SCAN, with no interaction or barrier. Charge 0 wasn't searched, since all three traps of one electron that we tested gave it to the band in a larger cell. A formation energy has the Fermi level at the same method's conduction edge, counts Cl from ½Cl₂ and O from ½O₂ at rest, and has Kumagai and Oba's correction for a charge's images. A level (q/q′) is the Fermi level at which those charges' lowest forms tie. Unless they say otherwise, levels are counted from the same method's conduction edge in the perfect cell, with its atoms at rest, so a positive one is in the band. The valence edge is that cell's highest filled level, and a level under it means that the holes would rather be in the band. Two charges' forms may lie at different places, and what is calculated from both then includes the energy of that move. The edges are from a 2×2×2 mesh through Γ. Electrons that spread over more than a quarter of the atoms are the band's, and give no value. Atoms' charges and spins, lengths and harmonic wavenumbers are r²SCAN's, the last with all but the defect's own atoms held. A free energy adds the ideal gases, those atoms' modes and an O₂'s spin states, less the chosen O's three modes for each O of the film that those atoms include or replace, and no other change in the film's vibrations or edges. To see whether the glass itself had relaxed, each of r²SCAN's forms was undone and relaxed, which can miss a gain. A form one hop away wasn't, and may include one. It's the end of a hop that was recorded, and others may end lower. In, Ga and Zn count as bonded to O, F or N within 2.65, 2.35 and 2.5 Å, and to Cl within 0.35 more. Two anions are bonded within 2.1 Å, or 2.3 with Cl. A metal's count of O leaves out an added O₂. Its bond to O is broken or made if it passes that length by 0.15 Å on both sides. Coordinates are in Å from the middle of the defect's anions, or from the O that has most of a lone hole, as are a form's distances to the chosen site and to other forms. The film's change leaves out any atom that is added or taken out, with its bonds.", "film's_making": "The film is modelled by 8 cubic, periodic and stoichiometric cells of 180 atoms, with no surface and no hydrogen of their own. A learned potential cooled each from a melt, at 10 K/ps from 1,900 to 700 K, at no pressure. r²SCAN relaxed the cells to zero pressure, though a cube keeps a shear stress of about 1 GPa, and aged them: it put a vacancy (neutral, and +2) or a proton at each O, or a hydride beside each metal atom, relaxed, undid that and relaxed again, and kept any form that was over 0.04 eV lower with no O–O or metal–metal bond. A wider search can still find lower ones. A sputtered or ALD film isn't made so, and its structure may differ.", "known_errors": "At 30 sites of ten such defects in three compositions, r²SCAN's search was repeated with up to twice the starts and other random shakes. Of their 55 forms, 51 kept their energy within 0.05 eV. The other four differed by 0.3 to 0.5 eV (20 to 35% of r²SCAN's mean gap), two each way, so a search can miss a lower form. The two that fell were among the five traps beside F or Cl, so the level (+1/−1) may well be too high, there by 0.15 eV. In cells four times as large, relaxed again in r²SCAN at the lower cutoff and with no new search, 55 formation energies moved by 0.13 eV, and 39 levels by 0.12 (root mean squares; both about 9% of that gap). Those of charged added O, of two holes and of two trapped electrons moved by up to 0.5. At the same structures, 16 r²SCAN levels differed in VASP by 0.04 eV, and 47 formation energies by 0.08 (root mean squares; 3 and 6% of that gap). At 15 sites this defect's formation energy at +1 was higher there, by 0.13 eV (9%) on average, for a reason that we haven't traced. From each method's conduction edge, 27 two-electron levels of added O, and of N, F or Cl in an O's place, lay on average 0.60 eV higher in r²SCAN than in the RPA with G₀W₀'s edge, and 0.42 higher in HSE06 (20 and 14% of G₀W₀'s gap). DD-PBE0's and HISS's differed from the RPA's by 2 and 4% of it (root mean squares).", "lab_check": "No energy or level of this defect in an amorphous film was compared with a measurement, so those and their trends with composition are unchecked. In crystals, the enthalpies of making ZnCl₂, GaCl₃ and InCl₃ from their metals' oxides and Cl₂, with O₂ given off, were compared with measured ones, at 298 K and with r²SCAN's harmonic modes. HSE06's were 0.06 eV off for each Cl (a root mean square; 25% of these small enthalpies), within our bar of 0.2 eV, r²SCAN's 28%, DD-PBE0's 24% and HISS's 9%. HSE06's changes between metals were off by 12% of the measured changes, within our bar of 50%. None has dispersion, which would lower these open crystals, so errors may cancel there. HSE06's gap of amorphous InGaZnO₄ is 21% under measured ones, and DD-PBE0's and HISS's are 8 to 9% over.", "cell": {"atoms": "In36 Ga36 O108", "side_Å": 13.31, "film's_density_g/cm³": 6.02}, "site": "cell 4, site 131 (In2Ga), an O that was chosen at random, apart from its cell's others", "that_O_in_the_perfect_film": {"its_metals_(and_how_many_O_each_has)": "Ga at 1.83 Å (4 O), In at 2.09 Å (5 O), In at 2.10 Å (6 O)", "Bader_charge_e": -1.29, "electron's_potential_energy_over_the_mean_at_O_eV": 0.13, "atoms_within_3.5_Å_of_it_xyz": "O 0.00 0.00 0.00; Ga 0.07 1.11 -1.46; In 0.84 0.70 1.78; In -1.60 -1.18 0.65; O -0.91 -0.24 2.64; O 2.60 1.05 0.70; O 1.59 0.66 -2.41; O -2.97 -0.02 -0.51; O -0.25 2.89 -1.04; O -1.15 0.69 -2.80; O -0.21 2.46 2.18; O 2.79 -1.72 -0.69; O -1.55 -2.94 -0.57"}, "cell's_gap_eV": {"r²SCAN": 1.42, "HSE06": 2.5, "DD-PBE0": 3.45, "HISS": 3.5, "HSE06, relaxed": 2.54}, "calculated_static_permittivity_in_the_correction": 12.9, "charges": [{"charge": "+1", "starting_structures": "26", "it_is": "a chloride ion", "its_anions": [{"atom": "Cl", "its_metals_(and_how_many_O_each_has)": "In at 2.50 Å (5 O), In at 2.55 Å (5 O)", "Bader_charge_e": -0.64}], "from_the_chosen_site_Å": 1.37, "film's_change": {"furthest_move": "O by 1.63 Å", "move_over_0.5_Å": "10 O, 3 In and 1 Ga", "bonds_broken": "7 In–O and 1 Ga–O", "bonds_made": "6 In–O and 2 Ga–O"}, "atoms_within_3.5_Å_xyz": "Cl 0.00 0.00 0.00; In -2.44 -0.19 0.50; In 0.02 2.16 1.36; O 2.43 -0.55 -1.15; O 1.91 2.24 0.42; O -1.70 0.89 2.28; O -2.28 -1.93 -0.74; O -0.74 -0.40 -2.99; O -1.63 -2.03 1.80; Ga 2.99 1.01 -0.44; In 1.35 -0.16 -2.90; In -0.17 -3.14 0.82; O -1.06 3.06 -0.44; O 1.01 1.98 -2.66", "its_own_atoms'_wavenumbers_cm⁻¹": [289, 229, 111], "formation_energy_eV": {"r²SCAN": 1.17, "HSE06": 1.46, "DD-PBE0": 1.83, "HISS": 1.84, "HSE06, relaxed": 1.47}, "of_which_the_images'_correction_in_r²SCAN_eV": 0.04, "to_add_for_a_free_energy_eV": {"against": "1 bar of Cl₂ and 0.2 bar of O₂"}}, {"charge": "−1", "starting_structures": "44, of which 31 shared their charge with a band, or had no bond to hold it", "it_is": "a chloride ion, with two electrons trapped near it", "its_anions": [{"atom": "Cl", "its_metals_(and_how_many_O_each_has)": "In at 2.63 Å (5 O), In at 2.66 Å (4 O)", "Bader_charge_e": -0.71}], "trapped_electrons": {"of_the_highest_filled_level": "Ga with 3 O has 23% (and gains 0.69 e), In with 4 O has 14% (and gains 0.42 e)", "closest_of_those_metals": "Ga–In at 2.84 Å, against 3.36 in the perfect film"}, "from_the_chosen_site_Å": 2.68, "film's_change": {"furthest_move": "O by 0.95 Å", "move_over_0.5_Å": "2 O", "bonds_broken": "1 In–O"}, "atoms_within_3.5_Å_xyz": "Cl 0.00 0.00 0.00; In -1.11 -2.36 -0.33; In -0.84 2.51 0.21; Ga 1.30 -1.60 1.93; O 1.59 -0.01 -2.34; O -2.55 -1.32 0.85; O -0.12 -0.63 2.94; Ga 2.11 1.55 -1.57; O 1.09 2.78 -0.65; O 2.15 0.20 2.19; O 2.33 -2.01 0.39; Ga 0.67 1.05 2.93; O -2.50 1.49 1.37; In 2.06 -1.86 -1.67; O -0.05 -2.90 1.49; In -3.19 0.54 -0.46; O 0.12 -2.69 -1.93; O 0.26 2.63 2.16; In -2.20 -0.34 2.63", "its_own_atoms'_wavenumbers_cm⁻¹": [232, 211, 159], "trapped_electrons'_Kohn–Sham_level_from_the_conduction_edge_eV": {"r²SCAN": -0.59, "HSE06": -1.14, "DD-PBE0": -1.98, "HISS": -1.66, "HSE06, relaxed": -1.17}, "formation_energy_eV": {"r²SCAN": 3.06, "HSE06": 3.0, "DD-PBE0": 2.61, "HISS": 2.86, "HSE06, relaxed": 2.95}, "of_which_the_images'_correction_in_r²SCAN_eV": 0.12, "to_add_for_a_free_energy_eV": {"against": "1 bar of Cl₂ and 0.2 bar of O₂"}}], "between_the_charges'_forms_in_r²SCAN_Å": {"+1 and −1": 1.5}, "levels_from_the_conduction_edge_eV": {"(+1/−1)": {"r²SCAN": 0.95, "HSE06": 0.77, "DD-PBE0": 0.39, "HISS": 0.51, "HSE06, relaxed": 0.74}}, "stablest_of_these_charges_at_the_conduction_edge,_before_any_hop": {"r²SCAN": "+1", "HSE06": "+1", "DD-PBE0": "+1", "HISS": "+1", "HSE06, relaxed": "+1"}, "those_methods_agree_on_it": true, "formation_energy_of_this_site's_bare_vacancy,_before_any_settling_elsewhere,_by_charge_eV": {"+2": {"r²SCAN": 3.04, "HSE06": 3.3, "DD-PBE0": 4.15, "HISS": 4.47, "HSE06, relaxed": 3.36}, "0": {"r²SCAN": 4.06, "HSE06": 3.92, "DD-PBE0": 3.99, "HISS": 4.41}}, "energy_of_filling_it_from_½Cl₂,_with_electrons_at_the_conduction_edge_eV": {"from charge 0 to +1": {"r²SCAN": -2.9, "HSE06": -2.45, "DD-PBE0": -2.16, "HISS": -2.57}, "from charge +2 to +1": {"r²SCAN": -1.87, "HSE06": -1.83, "DD-PBE0": -2.32, "HISS": -2.62, "HSE06, relaxed": -1.89}}, "if_it_parts_into_that_vacancy_and_a_distant_ion": {"added_ions_compared_in_this_cell": 1, "formation_energy_of_the_lowest_at_−1_eV": {"r²SCAN": -0.9, "HSE06": -0.79, "DD-PBE0": -1.26, "HISS": -1.43, "HSE06, relaxed": -0.82}, "its_sum_with_the_neutral_vacancy's_eV": {"r²SCAN": 3.17, "HSE06": 3.13, "DD-PBE0": 2.73, "HISS": 2.98}, "that_sum_over_the_searched_form_at_−1_eV": {"r²SCAN": 0.11, "HSE06": 0.13, "DD-PBE0": 0.12, "HISS": 0.13}, "level_(+1/−1)_with_that_sum,_from_the_conduction_edge_eV": {"r²SCAN": 1.0, "HSE06": 0.83, "DD-PBE0": 0.45, "HISS": 0.57}}, "notes": ["At charge +1, this is the form into which it settled while its hops were searched, 0.68 eV under the first search's lowest in r²SCAN. ", "At charge −1 the ion lies 2.7 Å from its site, so that form may be better seen as an added ion near a neutral vacancy.", "At charge +1, the film doesn't go back once the defect is undone, but in r²SCAN stays 1.19 eV over where it began.", "In r²SCAN, HSE06, DD-PBE0, HISS and relaxed HSE06 it's a shallow donor here, unless the ion can leave its site behind, and this form at −1 is at most metastable."], "note_on_the_runs": "A run of rough relaxations has up to four, with the time of all and the steps of the longest.", "run_times": ["rough r²SCAN relaxations of a search, in our DFT code, 30 runs (180 atoms): 108 to 1,241 s each on 4 vCPUs (AMD EPYC, Intel Xeon).", "relaxations with a learned potential, and not DFT (180 atoms): 7 s on one shared H100.", "r²SCAN relaxation and single point, in our DFT code, 4 runs (180 atoms): 234 to 486 s each on 8 vCPUs (AMD EPYC, AMD EPYC 9755).", "single points in HSE06, DD-PBE0, HISS, with the search for lower states, in our DFT code, 3 runs (180 atoms): 40 to 41 s each on one H100.", "HSE06 relaxation and single point, in our DFT code, 3 runs (180 atoms): 23 to 26 s each on one H100.", "r²SCAN force constants by finite differences, in our DFT code, 4 runs (180 atoms): 295 to 535 s each on 8 vCPUs (AMD EPYC, AMD EPYC 9755, Intel Xeon).", "the molecule Cl₂ in each method, with its modes, in our DFT code (2 atoms): 314 s on 8 vCPUs (Intel Xeon).", "the molecule O₂ in each method, in our DFT code (2 atoms): 256 s on 8 vCPUs (AMD EPYC).", "rough r²SCAN relaxations of a search, in our DFT code (180 atoms): 12 s on one H200.", "r²SCAN relaxation and single point, in our DFT code (180 atoms): 20 s on one H200.", "single points in HSE06, DD-PBE0, HISS, with the search for lower states, in our DFT code (180 atoms): 39 s on one H200.", "HSE06 relaxation and single point, in our DFT code (180 atoms): 21 s on one H200.", "single points in r²SCAN, HSE06, DD-PBE0, HISS, with the search for lower states, in our DFT code (180 atoms): 140 s on one H200.", "single points in HSE06, with the search for lower states, in our DFT code (180 atoms): 45 s on one H200."]}